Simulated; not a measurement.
{"formula": "BaCaAuZn", "space_group": "Amm2", "property": "plasma frequency and Fermi velocity", "method": {"name": "r²SCAN", "program": "The DFT code and BoltzTraP2 26.3.1", "known_error": "In our tests on 28 metals, its plasma frequencies missed the measured ones by 13% in the median and were mostly too high, most of all in the magnets Fe and FeSn, at 1.7 and 2.6 times the measured."}, "notes": ["BoltzTraP2 interpolated the bands from 288 irreducible k-points. The sums over the Fermi surface are at 300 K, without spin–orbit coupling. The plasma frequency is Drude's, unscreened. All electrons are taken to have one mean free path λ, which isn't calculated. Correlations that make electrons heavier are left out."], "structure": {"cell": {"a": 4.48, "b": 4.495, "c": 12.148}, "sites": [["Ba", "2a", 0, 0, 0], ["Ca", "2b", 0.5, 0, 0.2823], ["Au", "2a", 0, 0, 0.7198], ["Zn", "2b", 0.5, 0, 0.6038]], "relaxed_in": "r²SCAN", "starting_structure": "a calculated one from the Alexandria database"}, "values": {"plasma_frequency_eV": 3.45, "rms_fermi_velocity_1e5_m_per_s": 4.57, "resistivity_times_mean_free_path_1e-16_ohm_m2": 20.5, "lowest_plasma_frequency_eV": 2.5, "highest_plasma_frequency_eV": 4.0, "resistivity_times_mean_free_path_along_best_axis_1e-16_ohm_m2": 16.5, "resistivity_times_mean_free_path_along_worst_axis_1e-16_ohm_m2": 35.5}, "ground_state": {"method": "r²SCAN", "program": "dft", "energy_above_hull_meV_per_atom": 62, "magnetic_order": "none"}, "notes_on_the_results": {"notes": ["The plasma frequency is 4.00 eV along a, 3.68 along b and 2.50 along c, with a root mean square of 3.45. On their own k-mesh, these sums have 0.67 states per eV and atom at the Fermi level.", "The resistivity times λ is 16.5 × 10⁻¹⁶ Ω m² along a, 17.4 along b and 35.5 along c, with a harmonic mean of 20.5."]}, "run_times": {"this_property": ["r²SCAN single point with band energies, 3 runs (4 atoms, 420 k-points): from 21 s (bands at 116 k-points) to 36 s (bands at 320 k-points) on 4 vCPUs (AMD EPYC), summing to 83 s.", "BoltzTraP2, band interpolation and Boltzmann transport, 2 runs (4 atoms, 4 bands): 3 s (116 irreducible k-points) and 3 s (288 irreducible k-points) on 4 vCPUs (AMD EPYC).", "Together these used 5.9 vCPU-minutes."]}}